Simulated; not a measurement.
{"formula": "La4AuIn12", "space_group": "Im-3m", "property": "orbital make-up of the electronic states", "method": {"name": "r²SCAN, with Löwdin's projections of the states", "program": "our DFT code", "known_error": "In our tests on 61 crystals, our DFT code and VASP agreed within 0.05 eV on a centre and 1 point on a share nine times in ten, but another choice of orbitals often changes a share by 10 to 60% of itself, and typically moves a centre by 0.1 eV, or by 0.3 for an early metal's d and 0.7 for a metal's p."}, "notes": ["Our DFT code projects the states on free atoms' orbitals, made orthogonal by Löwdin's method, and our own script averages over energy, so counts and shares are approximate.", "A shell's centre is the mean energy of the middle 80% of its filled states, over all its element's atoms, and its marks are the means around their 10% and 90% points. Its count includes its share of the bonds, so a formally empty shell has one too.", "Energies are from the Fermi level, and states are counted down to −12 eV, or −17 for La 5d, In 5s and In 5p. A shell may have gaps between its marks, so its centre is a mean and needn't be a level. Weight in a distant band can pull a mark far out, and the centre too.", "Densities of states are of both spins, and are converged to about 5%, except beside narrow peaks and in dips. Those at the Fermi level are averaged over about 0.1 eV, so beside a steep edge they take in its tail.", "The rest of the states lies in shells that aren't named, such as most elements' outer s, or in no orbital, as between the atoms. Most metals' empty p shells aren't projected on, so their neighbours' counts and shares take in part of that weight.", "The d shell of La is wide enough to take in part of the neighbours' states, so its weight in the filled states and at the Fermi level can be too high.", "The f shell of La is empty in the free atom, so its count is mixed in from other states, and its weight in the filled states and at the Fermi level depends much on the projection.", "These states are calculated without spin–orbit coupling, which would split Au 5d and In 5p."], "values": {"filled_shells": {"La 5d": {"electrons_per_atom": 2.4, "centre_eV": -2.2, "lower_mark_eV": -6.0, "upper_mark_eV": -0.5}, "La 4f": {"electrons_per_atom": 0.1, "centre_eV": -1.17, "lower_mark_eV": -4.0, "upper_mark_eV": -0.1}, "Au 5d": {"electrons_per_atom": 9.6, "centre_eV": -5.27, "lower_mark_eV": -6.1, "upper_mark_eV": -4.2}, "In 5s": {"electrons_per_atom": 1.1, "centre_eV": -5.47, "lower_mark_eV": -8.2, "upper_mark_eV": -2.1}, "In 5p": {"electrons_per_atom": 1.9, "centre_eV": -2.84, "lower_mark_eV": -6.9, "upper_mark_eV": -0.8}}, "states_at_the_fermi_level_per_eV_per_atom": 0.43, "mean_states_per_eV_per_atom_in_ranges_from_the_fermi_level": {"−1.5 to 0 eV": 0.51, "−0.3 to 0 eV": 0.28, "0 to 0.3 eV": 0.48, "0 to 1.5 eV": 0.64}, "shares_at_the_fermi_level_percent": {"In 5p": 42, "La 5d": 30, "In 5s": 15, "La 4f": 8, "Au 5d": 1, "the rest": 4}, "states_at_the_fermi_level_per_eV_per_atom_of_its_element": {"La 5d": 0.56, "La 4f": 0.16, "Au 5d": 0.094, "In 5s": 0.09, "In 5p": 0.26}}, "structure": {"cell": {"a": 9.641}, "sites": [["La", "8c", 0.25, 0.25, 0.25], ["Au", "2a", 0, 0, 0], ["In", "12d", 0.25, 0, 0.5], ["In", "12e", 0.2926, 0, 0]], "relaxed_in": "r²SCAN", "starting_structure": "a calculated one from the Alexandria database"}, "ground_state": {"method": "r²SCAN", "program": "our DFT code", "energy_above_hull_meV_per_atom": 11, "magnetic_order": "none"}, "notes_on_the_results": {"notes": ["Within 1.5 eV of the Fermi level the density of states, per eV and atom and averaged over about 0.1 eV, is highest (1.21) at the upper end of that range. Within 1.5 eV of the Fermi level it is lowest (0.22) at −0.20 eV."]}, "run_times": {"this_property": ["Our DFT code, r²SCAN single point with density of states (17 atoms, 5×5×5 k-mesh, 10×10×10 k-mesh for the density of states): 28 s on 16 vCPUs (AMD EPYC)."]}}